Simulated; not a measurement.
{"formula": "Ca(HF2)2", "space_group": "Fddd", "property": "infrared spectrum", "method": {"name": "r²SCAN, from the harmonic vibrations at Γ and the Born charges", "program": "dft", "known_error": "In our tests of r²SCAN on 200 measured infrared and Raman lines of 41 crystals, half of the frequencies were within 1.6% and nine in ten within 7%, soft ones worst, but no intensity was compared with a measurement."}, "notes": ["By symmetry, the optical modes are 4Ag + 5B1g + 6B2g + 6B3g, seen in Raman spectra alone; 4B1u + 5B2u + 5B3u, seen in infrared spectra alone; and 4Au, seen in neither.", "Only a few kinds of bond are examined in naming a mode's motion, so it may also stretch others.", "The lines are at their harmonic, transverse frequencies. Stability away from Γ wasn't calculated. Intensities are areas, averaged over directions and for a mole of the formula as it's written. A relative one has the largest as 100, and is null where symmetry forbids the line. Brackets give the direction of the field that is absorbed. Only the main shares of the kinetic energy are given.", "The remaining notes are on the crystal's structure and ground state.", "The gap of a halide in r²SCAN is typically 25 to 35% too narrow, by our tests."], "caution": "Some of these results are doubtful; see the notes after them.", "values": {"infrared_active_lines": 14, "strongest_line_cm-1": 1406, "its_intensity_km_per_mol": 5819, "total_intensity_km_per_mol": 11062, "highest_polar_longitudinal_frequency_cm-1": 2002, "lines": [{"frequency_cm-1": 55, "symmetry": "B1g", "relative_intensity": null, "raman_active": true, "kinetic_energy": "F 99%"}, {"frequency_cm-1": 63, "symmetry": "B3u (∥ a)", "relative_intensity": 0, "raman_active": false, "kinetic_energy": "F 98%"}, {"frequency_cm-1": 129, "symmetry": "Ag", "relative_intensity": null, "raman_active": true, "kinetic_energy": "F 99%", "motion": "turns HF₂ groups"}, {"frequency_cm-1": 140, "symmetry": "B2u (∥ b)", "relative_intensity": 1, "raman_active": false, "kinetic_energy": "F 98%", "motion": "shifts HF₂ groups"}, {"frequency_cm-1": 143, "symmetry": "B3g", "relative_intensity": null, "raman_active": true, "kinetic_energy": "F 91%"}, {"frequency_cm-1": 148, "symmetry": "B2g", "relative_intensity": null, "raman_active": true, "kinetic_energy": "Ca 76%, F 21%"}, {"frequency_cm-1": 149, "symmetry": "B3g", "relative_intensity": null, "raman_active": true, "kinetic_energy": "Ca 65%, F 34%"}, {"frequency_cm-1": 163, "symmetry": "B2u (∥ b)", "relative_intensity": 1, "raman_active": false, "kinetic_energy": "F 78%, Ca 21%", "motion": "turns HF₂ groups"}, {"frequency_cm-1": 167, "symmetry": "B2g", "relative_intensity": null, "raman_active": true, "kinetic_energy": "F 99%", "motion": "turns HF₂ groups"}, {"frequency_cm-1": 185, "symmetry": "B1u (∥ c)", "relative_intensity": 1, "raman_active": false, "kinetic_energy": "F 64%, Ca 36%"}, {"frequency_cm-1": 191, "symmetry": "B3u (∥ a)", "relative_intensity": 9, "raman_active": false, "kinetic_energy": "F 59%, Ca 41%"}, {"frequency_cm-1": 204, "symmetry": "B1g", "relative_intensity": null, "raman_active": true, "kinetic_energy": "F 98%"}, {"frequency_cm-1": 204, "symmetry": "Au", "relative_intensity": null, "raman_active": false, "kinetic_energy": "F 98%", "motion": "shifts HF₂ groups"}, {"frequency_cm-1": 233, "symmetry": "Ag", "relative_intensity": null, "raman_active": true, "kinetic_energy": "F 98%", "motion": "shifts HF₂ groups"}, {"frequency_cm-1": 243, "symmetry": "B2g", "relative_intensity": null, "raman_active": true, "kinetic_energy": "F 97%", "motion": "shifts HF₂ groups"}, {"frequency_cm-1": 247, "symmetry": "B3u (∥ a)", "relative_intensity": 3, "raman_active": false, "kinetic_energy": "F 76%, Ca 23%"}, {"frequency_cm-1": 257, "symmetry": "B3g", "relative_intensity": null, "raman_active": true, "kinetic_energy": "F 96%", "motion": "shifts HF₂ groups"}, {"frequency_cm-1": 262, "symmetry": "B1g", "relative_intensity": null, "raman_active": true, "kinetic_energy": "Ca 99%"}, {"frequency_cm-1": 275, "symmetry": "B2g", "relative_intensity": null, "raman_active": true, "kinetic_energy": "F 78%, Ca 21%", "motion": "shifts HF₂ groups"}, {"frequency_cm-1": 279, "symmetry": "B2u (∥ b)", "relative_intensity": 4, "raman_active": false, "kinetic_energy": "F 56%, Ca 43%"}, {"frequency_cm-1": 284, "symmetry": "B1u (∥ c)", "relative_intensity": 2, "raman_active": false, "kinetic_energy": "F 69%, Ca 30%"}, {"frequency_cm-1": 294, "symmetry": "B3g", "relative_intensity": null, "raman_active": true, "kinetic_energy": "F 74%, Ca 25%"}, {"frequency_cm-1": 318, "symmetry": "Au", "relative_intensity": null, "raman_active": false, "kinetic_energy": "F 99%", "motion": "turns HF₂ groups"}, {"frequency_cm-1": 651, "symmetry": "B1u (∥ c)", "relative_intensity": 0, "raman_active": false, "kinetic_energy": "F 100%", "motion": "stretches H–F symmetrically"}, {"frequency_cm-1": 659, "symmetry": "Au", "relative_intensity": null, "raman_active": false, "kinetic_energy": "F 100%", "motion": "stretches H–F symmetrically"}, {"frequency_cm-1": 678, "symmetry": "B1g", "relative_intensity": null, "raman_active": true, "kinetic_energy": "F 99%", "motion": "stretches H–F symmetrically"}, {"frequency_cm-1": 685, "symmetry": "Ag", "relative_intensity": null, "raman_active": true, "kinetic_energy": "F 100%", "motion": "stretches H–F symmetrically"}, {"frequency_cm-1": 1140, "symmetry": "B3u (∥ a)", "relative_intensity": 0, "raman_active": false, "kinetic_energy": "H 97%", "motion": "bends HF₂ groups"}, {"frequency_cm-1": 1152, "symmetry": "B2u (∥ b)", "relative_intensity": 10, "raman_active": false, "kinetic_energy": "H 97%", "motion": "bends HF₂ groups"}, {"frequency_cm-1": 1153, "symmetry": "B1g", "relative_intensity": null, "raman_active": true, "kinetic_energy": "H 97%", "motion": "bends HF₂ groups"}, {"frequency_cm-1": 1174, "symmetry": "B1u (∥ c)", "relative_intensity": 6, "raman_active": false, "kinetic_energy": "H 97%", "motion": "bends HF₂ groups"}, {"frequency_cm-1": 1233, "symmetry": "Ag", "relative_intensity": null, "raman_active": true, "kinetic_energy": "H 97%", "motion": "bends HF₂ groups"}, {"frequency_cm-1": 1233, "symmetry": "B3g", "relative_intensity": null, "raman_active": true, "kinetic_energy": "H 97%", "motion": "bends HF₂ groups"}, {"frequency_cm-1": 1238, "symmetry": "B2g", "relative_intensity": null, "raman_active": true, "kinetic_energy": "H 97%", "motion": "bends HF₂ groups"}, {"frequency_cm-1": 1257, "symmetry": "Au", "relative_intensity": null, "raman_active": false, "kinetic_energy": "H 97%", "motion": "bends HF₂ groups"}, {"frequency_cm-1": 1340, "symmetry": "B3g", "relative_intensity": null, "raman_active": true, "kinetic_energy": "H 98%", "motion": "stretches H–F antisymmetrically"}, {"frequency_cm-1": 1376, "symmetry": "B2u (∥ b)", "relative_intensity": 51, "raman_active": false, "kinetic_energy": "H 99%", "motion": "stretches H–F antisymmetrically"}, {"frequency_cm-1": 1406, "symmetry": "B3u (∥ a)", "relative_intensity": 100, "raman_active": false, "kinetic_energy": "H 98%", "motion": "stretches H–F antisymmetrically"}, {"frequency_cm-1": 1485, "symmetry": "B2g", "relative_intensity": null, "raman_active": true, "kinetic_energy": "H 97%", "motion": "stretches H–F antisymmetrically"}]}, "structure": {"origin_choice": 2, "cell": {"a": 5.543, "b": 10.102, "c": 10.517}, "sites": [["Ca", "8a", 0.125, 0.125, 0.125], ["H", "16g", 0.125, 0.125, 0.5053], ["F", "32h", 0.0359, 0.3054, 0.9932]], "relaxed_in": "r²SCAN", "starting_structure": "a calculated one from the Materials Project"}, "ground_state": {"method": "r²SCAN", "program": "dft", "energy_above_hull_meV_per_atom": 0, "magnetic_order": "none"}, "notes_on_the_results": {"notes": ["The Born charges, as means over directions and each element's atoms, are 2.36 for Ca, 0.99 for H and −1.08 for F. A line's dipole needn't follow from the mean Born charges, since their principal values run from 0.39 to 2.18 for H and from −1.69 to −0.59 for F.", "A proton lies in a short hydrogen bond, which harmonic vibrations describe poorly."]}, "run_times": {"this_property": ["r²SCAN DFPT Γ-point phonons, permittivity and Born charges with their ground state (14 atoms, 4×4×4 k-mesh, further k-points of its own for the field's response): 12 s on 16 vCPUs (AMD EPYC)."]}}